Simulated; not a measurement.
{"formula": "AgBi4F13", "space_group": "I-4", "property": "point defect", "of": {"defect": "F vacancy", "site": ["F", "8g", 0.0665, 0.3588, 0.8935]}, "method": {"name": "r²SCAN supercell at one k-point, searched from several starting structures in PBEsol, corrected for its size, and set against HSE06's band edges", "program": "VASP 6.6.1, with our DFT code for the band edges and the permittivity, and pydefect 0.10.1 for the correction", "known_error": "Seven anion vacancies' levels were 0.6 eV from measured ones on average; formation energies were 0.5 eV off for Schottky and Frenkel pairs, nearly all in halides, and a like calculation of neutral oxygen vacancies was 0.8 eV off."}, "notes": ["In such a compound of Bi, HSE06's gap may be too wide as well as too narrow, and the levels' depths err with it. The edges' error also passes into the formation energies of charged states, and of those with a shallow or localised carrier.", "The remaining notes are on the crystal's structure and ground state.", "r²SCAN puts Cu's and Ag's filled d levels too high, so such a compound's gap is typically 1 to 2 eV too narrow, and can close.", "With spin–orbit coupling a gap in r²SCAN is usually too narrow, so it needn't be nearer the real one than the gap without."], "caution": "Some of these results are doubtful; see the notes after them.", "values": {"host_band_gap_eV": 5.66, "stable_charges": [1, -1], "further_charges_may_be_stable": true, "transition_levels": [{"charges": "+1/-1", "above_valence_band_eV": 3.78, "below_conduction_band_eV": 1.88}], "formation_energy_with_fermi_level_at_valence_band_top_eV": {"+1": -1.37, "0": 2.76, "-1": 6.2}, "formation_energy_with_fermi_level_in_mid_gap_eV": 1.46, "growth_for_these_energies": {"favours_the_defect": "most", "chemical_potentials_from_elements_at_0_K_eV": {"F": -2.5}, "in_equilibrium_with": ["solid BiF₃ from the Materials Project", "solid Ag₂F from the Materials Project"]}, "opposite_growth": {"chemical_potentials_from_elements_at_0_K_eV": {"F": -1.47}, "in_equilibrium_with": ["solid BiF₃ from the Materials Project", "solid AgF₂ from the Materials Project"], "adds_to_formation_energy_eV": 1.03}, "capture_of_a_carrier": {"charge_before": -1, "captures": "hole", "zero_phonon_line_eV": 3.44, "relaxation_energy_eV": 1.56, "mean_phonon_energy_meV": 29, "huang_rhys_factor": 54.7, "classical_barrier_to_nonradiative_capture_eV": 0.56, "emission_peak_if_radiative_eV": 1.88, "emission_width_at_300_K_eV": 0.7}}, "structure": {"cell": {"a": 9.093, "c": 6.043}, "sites": [["Ag", "2a", 0, 0, 0], ["Bi", "8g", 0.0618, 0.2976, 0.5095], ["F", "2c", 0, 0.5, 0.25], ["F", "8g", 0.0665, 0.3588, 0.8935], ["F", "8g", 0.0834, 0.8588, 0.6871], ["F", "8g", 0.1204, 0.7704, 0.2765]], "relaxed_in": "r²SCAN", "starting_structure": "a guess, made by putting other elements into another crystal's structure, and relaxing or resizing it with learned potentials"}, "ground_state": {"method": "r²SCAN", "program": "our DFT code", "energy_above_hull_meV_per_atom": 0, "magnetic_order": "none"}, "notes_on_the_results": {"notes": ["Charges from +1 to −3 were calculated, in a supercell of 72 atoms whose images lie 10.9 Å apart. There, at one mean-value k-point, away from Γ, VASP relaxed 13 defect structures with PBEsol, and then, with r²SCAN, the best at each charge that the defect held. A relaxation stops, often at its first step in the second functional, once it is predicted to gain under 4 meV more in the first or 8 meV in the second, and that gain is counted. One that runs out of steps may have up to 50 meV left. The size correction (after Kumagai and Oba) uses a static permittivity of 20 to 36 by axis. Of three sites it is on the one that is lowest at a charge of +1, by 0.05 and 0.08 eV in PBEsol. Its other charges were started only there, and on another site its levels may differ. Of the four sites that F has, only three were calculated.", "Aligned by the mean electrostatic potential, HSE06's valence-band top lies 1.07 eV below r²SCAN's, and its conduction-band bottom 0.41 eV above r²SCAN's, whose gap is 4.19 eV with the supercell's settings. These values leave out spin–orbit coupling, which narrows the ground state's gap by 0.84 eV. Unless it is said below, a deep level stays put while those edges move, so its depth changes by that edge's shift.", "The level (+1/−1) takes more than one electron at once (negative U), and there the charge 0 lies 0.35 eV higher.", "At a charge of +1, its 3 nearest Bi (at first 2.30 to 2.62 Å away) move about 0.2 Å outwards, and its 6 nearest F (at first 2.58 to 2.75 Å away) move by up to 0.2 Å inwards. At a charge of −1, its 3 nearest Bi (at first 2.30 to 2.62 Å away) move by up to 0.1 Å outwards and 0.4 Å inwards, and its 6 nearest F (at first 2.58 to 2.75 Å away) move by up to 0.2 Å outwards and 0.1 Å inwards. At a charge of −3, its 3 nearest Bi (at first 2.30 to 2.62 Å away) move by 0.2 to 0.8 Å inwards, and its 6 nearest F (at first 2.58 to 2.75 Å away) move by up to 0.5 Å outwards and 0.2 Å inwards.", "At a charge of −1 the defect can capture a hole from the valence-band top, which frees 3.44 eV. The atoms then move, by 8.1 amu^½ Å in mass-weighted distance, and give 1.56 eV to phonons, so the emission peaks at 1.88 eV. Of that relaxation, 0.52 eV is the correction for the cell's size, mostly for the ions' polarisation beyond it. The motion and its forces are only those within the cell. By the forces that set off that motion, the phonons' mean energy is 29 meV, and so the Huang–Rhys factor is 55. That makes the band 0.50 eV wide at half its height in the cold, and 0.70 eV at 300 K. The two states' parabolas cross 0.56 eV up, which is the classical barrier to capture without light. Any error in HSE06's gap passes into these energies. This capture is at the level (0/−1), 3.44 eV above the valence-band top and 2.23 eV below the conduction-band bottom. That isn't among the levels above, since the state at a charge of 0 misses being stable by 0.35 eV where it comes nearest. In that state, with one unpaired electron and 55% of the atoms' spin on one Bi, its 3 nearest Bi (at first 2.30 to 2.62 Å away) move by up to 0.1 Å outwards and 0.2 Å inwards, and its 6 nearest F (at first 2.58 to 2.75 Å away) move by up to 0.1 Å outwards and 0.1 Å inwards. Stiff modes rule the phonons' mean energy, so the Huang–Rhys factor is a lower bound. The hole is taken from its band's edge, though by this method it first traps itself in this crystal, by 1.34 eV, which would lower the zero-phonon line by as much. In our tests in GaN, this method's emission peaks were 0.15 to 0.9 eV too low.", "At a charge of −3 the defect has more electrons than its kind usually holds. The extra electrons may be trapped on the host's atoms beside it, and no run shows whether they would be lower if trapped far away.", "At a charge of −3, but for the move of the conduction-band bottom to HSE06's, electrons are bound hardly more deeply than in the perfect crystal, if at all, and may lie on the host. So that charge isn't counted. Whether a charge more negative than −1 is stable isn't known, since that turns on an energy that this method can't give.", "These numbers aren't settled, and are only for information. With the Fermi level at the valence-band top, the formation energy came out at 10.81 eV at a charge of −2 and 14.90 eV at −3. Counted from the valence-band top, the runs put the level (−1/−3) at 4.35 eV.", "F₂ is taken as no richer than at 1000 K and 1 bar, and all else is at 0 K. With the Fermi level less than 1.37 eV above the valence-band top its energy is below zero, so it would form until it had pushed the Fermi level back."]}, "run_times": {"this_property": ["Our DFT code, r²SCAN single point (18 atoms, 45 k-points): 11 s on 4 vCPUs (AMD EPYC).", "Our DFT code, HSE06 single point with band energies (18 atoms, 3×3×3 k-mesh, bands at 3 k-points): 54 s on 16 vCPUs (AMD EPYC).", "Our DFT code, r²SCAN single point with band energies (18 atoms, 5×5×5 k-mesh, bands at 4 k-points): 29 s on 4 vCPUs (Intel Xeon).", "Our DFT code, r²SCAN DFPT Γ-point phonons, permittivity and Born charges with their ground state (18 atoms, 45 k-points, further k-points of its own for the field's response): 49 s on 16 vCPUs (AMD EPYC).", "pydefect, finite-size charge corrections, 15 runs: 2 to 3 s each on 4 vCPUs, summing to 37 s.", "Its runs, timed or not, include those on the perfect crystal, and any on an element, but not those behind its hull of competing phases."]}}